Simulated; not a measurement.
{"formula": "CsTiI3", "space_group": "C2/c", "property": "magnetic ordering temperature, exchange couplings and magnons", "method": {"name": "r²SCAN+U+rVV10 (U = 1.4 eV on Ti) fit to collinear orders' energies, with a classical Monte Carlo", "program": "The DFT code and UppASD 6.0.2", "known_error": "On oxides and fluorides with a U it was mostly too low, and came within a quarter of the measured ordering temperature for 7 of 9 in our first test but only 1 of 11 in a second, where it gave 0.1 to 2 times the measured one, and it was far too high for a ferromagnetic iodide."}, "notes": ["The couplings are from the energies of collinear orders, with the relaxed crystal held. 9 runs were made, in cells of up to 40 atoms. The k-meshes have 8 to 18 points.", "The magnons are from linear spin-wave theory without anisotropy.", "The Curie–Weiss temperature is much rougher than an ordering temperature, and can have the wrong sign where couplings compete.", "A coupling's neighbours are the number of such pairs that an atom of its first site has, on average.", "With the same couplings, quantum spins S would have mean-field and Curie–Weiss temperatures (S + 1)/S times as large as these classical ones.", "With a U the couplings and magnons may still be too strong. Classical spins order too low, which can hide that in the temperature.", "The values leave out spin–orbit coupling.", "The remaining notes are on the crystal's structure and ground state.", "In our tests on five chlorides and bromides, the gap in r²SCAN with a U was up to 1.5 eV too narrow.", "r²SCAN+U+rVV10 can choose the wrong magnetic order, or give one to a crystal that really has none.", "With a U, an order of the d orbitals can distort a crystal far more than it really does."], "caution": "Some of these results are doubtful; see the notes after them.", "values": {"neel_temperature_K": null, "mean_field_temperature_K": 323, "curie_weiss_temperature_K": -297, "model_keeps_the_order": true, "magnon_bandwidth_meV": 87, "fastest_magnon_speed_km_per_s": 45, "slowest_magnon_speed_km_per_s": 4.3, "mean_spins_with_what_they_induce_μB": {"Ti": 2.0}, "chief_couplings": [{"pair": "Ti–Ti", "distance_Å": 3.43, "neighbours": 2, "spins": "opposed", "J_meV": -39.8}, {"pair": "Ti–Ti", "distance_Å": 6.85, "neighbours": 2, "spins": "parallel", "J_meV": 1.7}, {"pair": "Ti–Ti", "distance_Å": 8.19, "neighbours": 2, "spins": "opposed", "J_meV": -0.3}]}, "structure": {"cell": {"a": 8.196, "b": 14.181, "c": 6.854, "beta": 90.82}, "sites": [["Cs", "4e", 0, 0.3337, 0.25], ["Ti", "4a", 0, 0, 0], ["I", "4e", 0, 0.833, 0.25], ["I", "8f", 0.2499, 0.4158, 0.744]], "relaxed_in": "r²SCAN+U+rVV10 (U = 1.4 eV on Ti)", "starting_structure": "a calculated one from the Materials Project"}, "ground_state": {"method": "r²SCAN+U+rVV10", "program": "dft", "energy_above_hull_meV_per_atom": 0, "magnetic_order": "antiferromagnetic"}, "notes_on_the_results": {"notes": ["They are fitted to E = −Σ J e·e over pairs of unit vectors, so a positive J favours parallel spins. There are 3 couplings, out to 8.2 Å, which take in those of longer bonds. The fit misses the energies by 0.08 meV per spin, where those energies span 80 meV per spin.", "All of one atom's couplings add up to: Ti +83.6 meV. In such a sum each counts as positive where it favours this order. In the model, parallel spins lie 80 meV per spin above this order, with the structure held.", "In the model this order is stable against every small turn, so no spiral, canting or other order lies lower.", "In a classical Monte Carlo (UppASD) it orders at 41 K, against 323 K in mean field. Its couplings of over a twentieth of the strongest join the spins only into chains. The Monte Carlo's figure then rests on what little holds the order together, and on the shape of the sample that was simulated, so it isn't given as a value. Whether and where the real crystal orders would also depend on quantum fluctuations and on the anisotropy, which is left out.", "The remaining notes are on the crystal's structure and ground state.", "The crystal's relaxation began in space group P6_3/mmc with 10 atoms in the primitive cell, and didn't keep that symmetry."]}, "run_times": {"this_property": ["r²SCAN+U+rVV10 single point, 9 runs (spin-polarised): from 14 s (20 atoms, 18 k-points) to 66 s (40 atoms, 8 k-points) on 16 vCPUs (AMD EPYC), summing to 6.4 min.", "UppASD, classical Heisenberg Monte Carlo temperature scan with the model's ground state and spin waves (4 spins and 12 couplings per cell, supercells of some thousands of spins): 14 s on 16 vCPUs (Intel Xeon).", "Together these used 1.8 vCPU-hours."]}}